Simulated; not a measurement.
{"formula": "TlPaWO6", "space_group": "Imma", "property": "refractive index and optical absorption", "method": {"name": "r²SCAN by independent particles, moved to HSE06's gap, without excitons, local fields, phonons or spin–orbit coupling", "program": "dft", "known_error": "In our tests on 54 crystals with direct gaps over 1.2 eV, it missed the refractive index measured below the gap by 3% on average, while Abbe numbers were about a quarter too high, and absorption near the edge was often only half the measured."}, "notes": ["The onsets share the error of HSE06's gap. In our three tests on gaps that end in an empty f level, HSE06 without spin–orbit coupling lay 0 to 1.1 eV above the measured optical gap.", "Coordinates of k are in the reciprocal axes of the conventional cell.", "The remaining notes are on the crystal's structure and ground state.", "Few compounds of Pa have been made, so a missing competing phase is likelier than usual.", "Where empty 5f levels set the gap, that in r²SCAN can be far narrower than a hybrid functional's, and we haven't tested it against measurement.", "With spin–orbit coupling a gap in r²SCAN is usually too narrow, so it needn't be nearer the real one than the gap without."], "caution": "Some of these results are doubtful; see the notes after them.", "structure": {"cell": {"a": 7.377, "b": 7.851, "c": 11.015}, "sites": [["Tl", "4e", 0, 0.25, 0.6762], ["Pa", "4a", 0, 0, 0], ["W", "4c", 0.25, 0.25, 0.25], ["O", "4e", 0, 0.25, 0.2954], ["O", "4e", 0, 0.25, 0.9154], ["O", "16j", 0.2007, 0.0765, 0.1332]], "relaxed_in": "r²SCAN", "starting_structure": "a calculated one from the Alexandria database"}, "values": {"refractive_index_at_long_wavelengths": 2.14, "electronic_permittivity": 4.57, "refractive_index_at_589_nm": 2.22, "refractive_index_at_589_nm_by_polarisation": {"along a": 2.22, "along b": 2.21, "along c": 2.23}, "birefringence_at_long_wavelengths": 0.018, "birefringence_at_589_nm": 0.019, "abbe_number": 18, "onset_of_direct_absorption_at_1_per_μm_eV": 4.1, "onset_above_band_gap_eV": 0.67, "onset_of_direct_absorption_at_10_per_μm_eV": 4.23, "direct_absorption_at_589_nm_per_μm": 0, "efficiency_of_an_ideal_solar_cell_0.5_μm_thick_by_direct_absorption_percent": 0.3}, "ground_state": {"method": "r²SCAN", "program": "dft", "energy_above_hull_meV_per_atom": 79, "magnetic_order": "none"}, "notes_on_the_results": {"notes": ["Every transition is moved up by 0.94 eV, which makes the least direct gap 3.45 eV, as in HSE06. The band gap in HSE06 is 3.42 eV, and without phonons nothing is absorbed between the two.", "The transition across r²SCAN's least direct gap, at the zone-boundary point k = (0, 0.5, 0.5), is forbidden or nearly so: its Kane energy 2|p|²/m is under 0.01 eV. The first transition at that point whose mean Kane energy is 1 eV or more lies 0.75 eV higher.", "Direct absorption that is under 1 per μm, but can still matter in a thick piece, begins at the least direct gap of 3.45 eV.", "Some polarisation reaches 1 per μm at 3.99 eV, and at 4.14 eV all of them do, a spread of 0.14 eV. By axis, it is first reached at 4.08 eV along a, 4.14 eV along b and 3.99 eV along c.", "Up to 10 eV, the mean ε₂, smoothed by 0.1 eV, has a peak of 8.5 at 5.1 eV.", "If p, d or f levels of Tl, Pa and W form a band edge, spin–orbit coupling mixes them, which can brighten a weak or forbidden transition, though not one that parity forbids, and can shrink the spread between polarisations. r²SCAN misplaces the f levels of Pa, so the transitions from or to them are unreliable.", "Spin–orbit coupling, which is left out, narrows the least direct gap by 0.10 eV, and may move the onsets by as much."]}, "run_times": {"this_property": ["HSE06 single point with band energies (18 atoms, 3×3×3 k-mesh, bands at 6 k-points): 2.6 min on 16 vCPUs (Intel Xeon).", "r²SCAN single point with independent-particle optics (18 atoms, 48 k-points, 12-point k-mesh for the optics, 174 bands, k·p interpolation between the k-points): 2.7 min on 4 vCPUs (Intel Xeon).", "r²SCAN single point with independent-particle optics (18 atoms, 48 k-points, 1 k-point for the optics, 66 empty bands): 35 s on 4 vCPUs (Intel Xeon).", "Together these used 56 vCPU-minutes."]}}